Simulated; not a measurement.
{"formula": "Hf2ZnAs", "space_group": "P2_1/m", "property": "optical response and colour of a metal", "method": {"name": "r²SCAN", "program": "dft", "known_error": "In our tests on 21 metals, its reflectance near 633 nm missed the measured one by 4 percentage points in the median, but by 19 to 28 in copper, TiN and AuAl₂, and in an earlier test by 38 in VN."}, "notes": ["The spectrum is that of independent particles, without local fields or spin–orbit coupling. The free electrons' damping isn't calculated, but taken as 0.1 eV. The transitions between bands are smeared by 0.1 eV, and their lifetimes, which would smooth peaks and dips, are left out.", "A reflectance is a flat surface's at normal incidence, and the colour is that of its mirror reflection in daylight. They and ε are means over polarisations. The film is free-standing and has that mean ε, and the sunlight is AM1.5G. The sphere is far smaller than the wavelength, and a value for a range is a mean over photon energy.", "The lowest plasmon is taken as the first energy at which ε₁ rises through zero with an ε₂ under 2, or under 5 if that zero is sharp. The strongest peak of energy loss can lie far higher. Over 8 eV ε₁ often grazes zero, so the plasmon can be many eV wide, and another zero could have counted. Its energy hasn't been tested against measurement."], "structure": {"cell": {"a": 5.344, "b": 3.742, "c": 7.618, "beta": 110.38}, "sites": [["Hf", "2e", 0.207, 0.25, 0.4306], ["Hf", "2e", 0.2113, 0.25, 0.9241], ["Zn", "2e", 0.6772, 0.25, 0.7941], ["As", "2e", 0.6597, 0.25, 0.2925]], "relaxed_in": "r²SCAN", "starting_structure": "a calculated one from the Alexandria database"}, "values": {"unscreened_plasma_energy_of_free_electrons_eV": 3.82, "least_unscreened_plasma_energy_over_polarisations_eV": 2.62, "polarisation_of_plasmon_and_onset": "in the direction in which the crystal conducts best", "lowest_plasmon_eV": 18.28, "interband_onset_eV": null, "reflectance_percent": {"450 nm": 43, "550 nm": 45, "633 nm": 48, "650 nm": 49}, "permittivity_at_633_nm": {"ε1": 4.2, "ε2": 18}, "interband_ε2": {"0.5 eV": 31, "0.75 eV": 21, "1 eV": 21, "1.25 eV": 20, "1.5 eV": 21, "2 eV": 18, "3 eV": 15, "5 eV": 11}, "colour_CIELAB": {"L*": 73, "a*": 2, "b*": 2, "C*": 3}, "sunlight_absorbed_by_an_opaque_piece_percent": 49, "daylight_through_a_10_nm_film_percent": 28, "width_of_hyperbolic_range_eV": 0.0, "absorption_of_a_small_sphere_in_water_um2_per_um3": {"400 to 700 nm": 13, "700 to 1350 nm": 6.1}, "mean_interband_ε2_from_800_to_2500_nm": 21}, "ground_state": {"method": "r²SCAN", "program": "dft", "energy_above_hull_meV_per_atom": 62, "magnetic_order": "none"}, "notes_on_the_results": {"notes": ["The free electrons' plasma energy is 3.82 eV (5.1 along b, 3.4 at 5° from a and 2.6 nearly perpendicular to the ab plane). The plasmon is given for light polarised in the direction in which the crystal conducts best. That polarisation's ε₁ first rises through zero at 1.35 eV, but with an ε₂ of 14 that is too damped to count as a plasmon. The lowest zero that is sharp, or has little loss, is the plasmon at 18.28 eV.", "Up to 8 eV, the mean ε₂ of the transitions between bands has a local peak of 10 at 6.8 eV. For light polarised in the direction in which the crystal conducts best, the ε₂ of the transitions between bands is already over 1 at 0.3 eV, the lowest energy that is looked at, so no onset is given. A clear window, in which it stays under 1 just above the plasmon, is looked for only where the plasmon lies under 5 eV.", "At 633 nm, by axis, ε is 2.5 + 21i at 31° from a, 4.7 + 13i along b and 5.4 + 22i at 10° from c. Depending on the polarisation, the reflectance runs from 41 to 52%, a contrast of 11 points.", "The absorption of a small sphere of it in water has no strong, clear peak between 0.5 and 5 eV, but rises to 45 μm² per μm³ by 5 eV. The sphere's plasmon needs ε₁ near −3.5 and a small ε₂.", "From 4.24 eV to 6.72 eV, ε₁ is negative for one polarisation and positive for another, and that is the widest of several such stretches. But to count as hyperbolic it has to be larger in size than ε₂ in both, and no such range is 0.05 eV wide. Within that stretch it comes nearest at 6.38 eV, where ε is −1.9 + 9.7i along b and 1.9 + 9.5i at 26° from c."]}, "run_times": {"this_property": ["r²SCAN single point with independent-particle optics (8 atoms, 420 k-points, 210-point k-mesh for the optics, 143 bands, k·p interpolation between the k-points): 3.0 min on 4 vCPUs (AMD EPYC)."]}}